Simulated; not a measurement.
{"formula": "Mn24Al5", "space_group": "I-43m", "property": "electric field gradients and quadrupole couplings", "method": {"name": "r²SCAN", "program": "dft", "known_error": "In our tests on 74 crystals, none a known magnet or with a U, 83 quadrupole couplings lay typically 10% from the measured ones, but small ones can be far off, and in four salts with nearly degenerate d orbitals Fe's Mössbauer splittings were mostly 1.6 to 3 times too large."}, "notes": ["The gradients are for atoms at rest. Vzz is the tensor's principal value of largest size. A coupling is the size of eQVzz/h, for the isotope's tabulated quadrupole moment Q (Stone, IAEA, INDC(NDS)-0833, 2021). A site's number counts its element's sites in the structure's order.", "The remaining notes are on the crystal's structure and ground state.", "r²SCAN can give a metal moments that are too large, or that the real one lacks, and can choose the wrong order.", "r²SCAN's large moments on Mn made several metals' volumes over 5% too large in our tests."], "caution": "Some of these results are doubtful; see the notes after them.", "structure": {"cell": {"a": 9.223}, "sites": [["Mn", "24g", 0.0884, 0.0884, 0.2787], ["Mn", "24g", 0.1435, 0.1435, 0.5321], ["Al", "2a", 0, 0, 0], ["Al", "8c", 0.3172, 0.3172, 0.3172]], "relaxed_in": "r²SCAN", "starting_structure": "a calculated one from the Alexandria database"}, "values": {"sites": {"Mn1": {"Vzz_1e21_V_per_m2": -4.16, "asymmetry": 0.66, "isotope": "55Mn", "quadrupole_coupling_size_MHz": 33.2, "highest_NQR_line_MHz": 9.28}, "Mn2": {"Vzz_1e21_V_per_m2": -4.18, "asymmetry": 0.6, "isotope": "55Mn", "quadrupole_coupling_size_MHz": 33.4, "highest_NQR_line_MHz": 9.43}, "Al1": {"Vzz_1e21_V_per_m2": -0.34, "asymmetry": 0.84, "Vzz_axis": "along ⟨100⟩", "isotope": "27Al", "quadrupole_coupling_size_MHz": 1.21, "highest_NQR_line_MHz": 0.329}, "Al2": {"Vzz_1e21_V_per_m2": 1.02, "asymmetry": 0.4, "isotope": "27Al", "quadrupole_coupling_size_MHz": 3.62, "highest_NQR_line_MHz": 1.06}}}, "ground_state": {"method": "r²SCAN", "program": "dft", "energy_above_hull_meV_per_atom": 74, "magnetic_order": "antiferromagnetic"}, "notes_on_the_results": {"notes": ["By Löwdin's projections, Al1's p orbital along the axis of Vzz holds 0.93 electrons, and the two across it 0.90 each on average; Al2's p orbital along the axis of Vzz holds 0.91 electrons, and the two across it 1.00 each on average. These counts move charge from anions to cations, so they compare only between sites with like neighbours, and to about 0.03 electron. In our tests an imbalance of under 0.2 electron followed the gradient poorly.", "The structure's symmetry would allow no gradient at Al1, but the magnetic order, or a distortion too slight to be shown, breaks that symmetry.", "At Mn1 and Mn2, a coarser mesh of k-points may change the gradient by up to a quarter, or by 0.04 × 10²¹ V/m² where it is small.", "The gradients are those of the magnetic state, whose order, uneven filling of the orbitals or slight distortion can give a site a gradient or an asymmetry that the structure's symmetry forbids. Where it makes a site's atoms differ, the largest is given. Vzz runs from +0.84 to +1.02 at Al2, from −4.16 to +3.89 at Mn1 and from −4.18 to −1.54 at Mn2. An NQR line leaves out the hyperfine field of that order, which would split it.", "Where the asymmetry is near 1, Vzz's sign and axis say little.", "The remaining notes are on the crystal's structure and ground state.", "A non-collinear magnetic order, of which none was calculated, is likely to be lower.", "In its magnetic order, a distortion strains the crystal by up to 1.0% and shifts atoms by up to 0.08 Å, which is averaged out in the structure that is given."]}, "run_times": {"this_property": ["r²SCAN single point with electric field gradients, 2 runs (58 atoms, spin-polarised): 10 min (96 k-points) and 33 min (128 k-points) on 16 vCPUs (AMD EPYC).", "r²SCAN single point (58 atoms, 128 k-points, spin-polarised): 38 min on 16 vCPUs (AMD EPYC).", "Together these used 22 vCPU-hours."]}}